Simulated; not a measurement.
{"formula": "TaRh3", "space_group": "Pm-3m", "property": "phonon spectrum", "method": {"name": "harmonic phonons by finite displacements in r²SCAN", "program": "The DFT code for the forces and phonopy 4.13 for the interpolation, with our own scripts for the force constants and sums", "known_error": "In our tests on crystals that r²SCAN makes metals without moments, the entropy at 298 K was typically 2% from the measured one and at worst 13% too low (13 crystals), the highest optical frequency at Γ, without any longitudinal shift, typically 4% and at worst 14% (14), and the zone's boundary wasn't tested."}, "notes": ["The force constants are from frozen waves at 5 distinct wavevectors, on a superlattice that is at least 10 Å across.", "The electrons are smeared by 0.15 eV, which weakens any anomaly that comes from the Fermi surface.", "The sums over the modes are given whether or not the crystal survives to each temperature, and leave out anharmonicity, thermal expansion and the electrons' part.", "The k-points can move a metal's low modes far: in our tests a denser mesh raised one by half in one metal, and made a large imaginary one real in another.", "An instability that the Fermi surface causes between the calculated wavevectors could be missed, as could a weak one to a uniform strain.", "The Debye temperature is that of a Debye spectrum with the same mean frequency, and can lie far from the usual one, which rests on the sound waves.", "The dispersion's lines are in the reciprocal axes of the conventional cell, and run from Γ up to the wave that doubles the primitive cell. A point with * is interpolated, which is least sure for the lowest branches, and can make a real mode imaginary.", "The values leave out spin–orbit coupling."], "structure": {"cell": {"a": 3.864}, "sites": [["Ta", "1a", 0, 0, 0], ["Rh", "3c", 0, 0.5, 0.5]], "relaxed_in": "r²SCAN", "starting_structure": "a measured one from the Crystallography Open Database"}, "values": {"has_imaginary_modes": false, "highest_frequency_cm-1": 268, "optical_frequencies_at_gamma_cm-1": [125, 125, 125, 177, 177, 177, 229, 229, 229], "frequencies_at_zone_boundary_cm-1": {"R": [83, 83, 83, 123, 123, 123, 154, 154, 205, 205, 205, 268], "X": [118, 118, 139, 139, 158, 158, 164, 179, 195, 222, 230, 230], "M": [124, 124, 131, 135, 169, 175, 175, 182, 182, 193, 227, 251]}, "dispersion_cm-1": {"(ζ, 0, 0)": {"ζ = 0": [0, 0, 0, 125, 125, 125, 177, 177, 177, 229, 229, 229], "ζ = 1/8*": [40, 40, 63, 127, 127, 134, 177, 177, 178, 229, 229, 230], "ζ = 1/4*": [76, 76, 119, 131, 131, 152, 174, 174, 178, 229, 229, 232], "ζ = 3/8*": [105, 105, 135, 135, 154, 166, 166, 177, 179, 229, 230, 230], "ζ = 1/2": [118, 118, 139, 139, 158, 158, 164, 179, 195, 222, 230, 230]}, "(ζ, ζ, 0)": {"ζ = 0": [0, 0, 0, 125, 125, 125, 177, 177, 177, 229, 229, 229], "ζ = 1/8*": [44, 55, 92, 128, 130, 138, 173, 177, 181, 226, 228, 234], "ζ = 1/4*": [83, 102, 137, 139, 141, 163, 168, 175, 193, 215, 224, 244], "ζ = 3/8*": [112, 129, 135, 140, 155, 160, 175, 182, 196, 210, 218, 248], "ζ = 1/2": [124, 124, 131, 135, 169, 175, 175, 182, 182, 193, 227, 251]}, "(ζ, ζ, ζ)": {"ζ = 0": [0, 0, 0, 125, 125, 125, 177, 177, 177, 229, 229, 229], "ζ = 1/8*": [57, 57, 112, 131, 131, 144, 168, 181, 181, 225, 225, 238], "ζ = 1/4": [93, 93, 134, 134, 145, 148, 189, 189, 195, 209, 209, 251], "ζ = 3/8*": [94, 94, 115, 130, 131, 131, 170, 170, 202, 202, 212, 262], "ζ = 1/2": [83, 83, 83, 123, 123, 123, 154, 154, 205, 205, 205, 268]}}, "density_of_states": {"bin_width_cm-1": 20, "percent_of_modes": [0, 0, 1, 1, 5, 9, 19, 14, 12, 12, 14, 7, 6, 1]}, "mean_frequency_cm-1": 166, "mean_frequency_by_element_cm-1": {"Ta": 124, "Rh": 180}, "debye_temperature_of_the_mean_frequency_K": 318, "widest_gap_cm-1": 0, "zero_point_energy_meV_per_atom": 30.9, "vibrational_free_energy_meV_per_atom": {"50 K": 31, "100 K": 28, "200 K": 10, "298 K": -18, "600 K": -148, "1000 K": -381}, "vibrational_entropy_J_per_K_mol_atoms": {"50 K": 2.1, "100 K": 9.7, "200 K": 23.1, "298 K": 32.2, "600 K": 49.2, "1000 K": 61.8}, "isochoric_heat_capacity_J_per_K_mol_atoms": {"50 K": 6.0, "100 K": 15.8, "200 K": 22.0, "298 K": 23.6, "600 K": 24.6, "1000 K": 24.8}, "isochoric_specific_heat_at_298_K_J_per_g_K": 0.193, "mean_on_site_force_constant_N_per_m": {"Ta": 172, "Rh": 207}, "rms_displacement_along_one_axis_at_298_K_Å": {"Ta": 0.056, "Rh": 0.054}, "rms_displacement_along_one_axis_at_0_K_Å": {"Ta": 0.028, "Rh": 0.031}}, "ground_state": {"method": "r²SCAN", "program": "dft", "energy_above_hull_meV_per_atom": 0, "magnetic_order": "none"}, "notes_on_the_results": {"notes": ["The zone's boundary is listed only where a wave doubles the cell. The softest mode there has 93% of its kinetic energy on Ta. Ta moves furthest.", "The spectrum has no gap wider than 6 cm⁻¹."]}, "run_times": {"this_property": ["r²SCAN single point (4 atoms, 3,456 k-points): 8 s on 4 vCPUs (AMD EPYC).", "r²SCAN single point, 8 runs: from 18 s (4 atoms, 3,456 k-points) to 1.9 min (8 atoms, 1,728 k-points) on 16 vCPUs, summing to 8.8 min.", "phonopy, phonon spectrum and thermal properties from given force constants (4 atoms): 2 s on 4 vCPUs (AMD EPYC).", "phonopy, phonon density of states from given force constants (4 atoms): 2 s on 4 vCPUs (AMD EPYC).", "phonopy, phonon dispersion from given force constants (4 atoms): 2 s on 4 vCPUs (AMD EPYC).", "Together these used 2.4 vCPU-hours."]}}